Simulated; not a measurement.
{"formula": "MoSe2", "space_group": "P6_3/mmc", "property": "Seebeck coefficient against doping and temperature", "of": {"carriers": "holes"}, "method": {"name": "Boltzmann equation at a constant relaxation time, on HSE06's bands with spin–orbit coupling, as our own script fitted them to its levels and r²SCAN's", "program": "The DFT code and BoltzTraP2 26.3.1", "known_error": "In our tests on 16 doped crystals with gaps under 1 eV in r²SCAN, it missed 66 measured coefficients by 20 μV/K in the median, and nine in ten by under 70. Our checks add no k-points between the lines that a note describes, so a value can occasionally be off by several times what they show, above all where many bands cross near an edge, as in a supercell."}, "notes": ["Each mass is that of one parabolic band with as many holes and the same conductivity or Seebeck coefficient.", "The values without an axis are for grains of all orientations side by side.", "While one sign of carrier conducts, the coefficient depends on how the relaxation time changes with energy, and not on its length. The second set of values has scattering in proportion to the density of states, which in doped crystals missed measurements by more, nearly always falling short, and sometimes had the wrong sign.", "Doping only moves the Fermi level in the static crystal's bands, which is crude at 10²¹ per cm³. Phonon drag and polarons are left out, and whether the crystal can be so doped or so heated isn't calculated."], "caution": "Some of these results are doubtful; see the notes after them.", "values": {"net_doping_per_cm3": [1e+18, 1e+19, 1e+20, 1e+21], "seebeck_coefficient_microvolt_per_K": {"300 K": [474, 279, 112, 45], "600 K": [577, 380, 198, 83], "900 K": [646, 452, 263, 118]}, "seebeck_coefficient_with_scattering_by_density_of_states_microvolt_per_K": {"300 K": [428, 235, 77, 22], "600 K": [514, 317, 133, 28], "900 K": [566, 369, 178, 43]}, "seebeck_coefficient_by_axis_microvolt_per_K": {"a": {"300 K": [473, 278, 111, 49], "600 K": [579, 382, 202, 89], "900 K": [653, 458, 270, 125]}, "c": {"300 K": [474, 280, 114, 29], "600 K": [571, 374, 189, 61], "900 K": [626, 432, 241, 91]}}, "conductivity_over_relaxation_time_1e18_per_ohm_m_s": {"300 K": [0.033, 0.33, 3.3, 32], "600 K": [0.033, 0.33, 3.3, 30], "900 K": [0.032, 0.32, 3.2, 29]}, "conductivity_over_relaxation_time_by_axis_1e18_per_ohm_m_s": {"a": {"300 K": [0.037, 0.37, 3.6, 38], "600 K": [0.036, 0.36, 3.6, 36], "900 K": [0.036, 0.36, 3.6, 35]}, "c": {"300 K": [0.026, 0.26, 2.6, 19], "600 K": [0.026, 0.26, 2.6, 18], "900 K": [0.024, 0.24, 2.3, 17]}}, "undoped_seebeck_coefficient_microvolt_per_K": {"600 K": -254, "900 K": -144}, "undoped_seebeck_coefficient_with_scattering_by_density_of_states_microvolt_per_K": {"600 K": 556, "900 K": 415}, "undoped_seebeck_coefficient_by_axis_microvolt_per_K": {"a": {"600 K": -177, "900 K": -85}, "c": {"600 K": -426, "900 K": -286}}, "undoped_conductivity_over_relaxation_time_1e18_per_ohm_m_s": {"600 K": 1.5e-05, "900 K": 0.0024}, "undoped_conductivity_over_relaxation_time_by_axis_1e18_per_ohm_m_s": {"a": {"600 K": 1.5e-05, "900 K": 0.0025}, "c": {"600 K": 1.4e-05, "900 K": 0.0021}}, "undoped_carriers_of_each_sign_per_cm3": {"600 K": 190000000000000.0, "900 K": 3.4e+16}, "fermi_level_below_the_valence_band_top_eV": {"300 K": [-0.08, -0.01, 0.08, 0.32], "600 K": [-0.21, -0.09, 0.06, 0.31], "900 K": [-0.37, -0.19, 0.01, 0.29]}, "conductivity_mass_in_electron_masses": {"300 K": [0.85, 0.85, 0.86, 0.89], "600 K": [0.86, 0.86, 0.86, 0.93], "900 K": [0.88, 0.88, 0.89, 0.98]}, "seebeck_mass_in_electron_masses": {"300 K": [0.86, 0.86, 0.88, 1.5], "600 K": [0.95, 0.96, 1.0, 1.5], "900 K": [1.1, 1.1, 1.2, 1.5]}, "highest_power_factor_over_relaxation_time_1e10_W_per_m_K2_s": {"300 K": 7.4, "600 K": 22, "900 K": 40}, "doping_at_that_power_factor_per_cm3": {"300 K": 7e+20, "600 K": 8e+20, "900 K": 1e+21}, "seebeck_coefficient_at_that_power_factor_microvolt_per_K": {"300 K": 57, "600 K": 95, "900 K": 118}, "with_a_coefficient_of_at_least_100_microvolt_per_K": {"highest_power_factor_over_relaxation_time_1e10_W_per_m_K2_s": {"300 K": 4.1, "600 K": 21}, "doping_at_that_power_factor_per_cm3": {"300 K": 1e+20, "600 K": 7e+20}, "seebeck_coefficient_at_that_power_factor_microvolt_per_K": {"300 K": 102, "600 K": 100}}, "gap_of_these_bands_eV": 1.37}, "structure": {"cell": {"a": 3.305, "c": 13.092}, "sites": [["Mo", "2c", "1/3", "2/3", 0.25], ["Se", "4f", "1/3", "2/3", 0.6234]], "relaxed_in": "r²SCAN+rVV10", "starting_structure": "a calculated one from the Materials Project"}, "ground_state": {"method": "r²SCAN+rVV10", "program": "dft", "energy_above_hull_meV_per_atom": 0, "magnetic_order": "none"}, "notes_on_the_results": {"notes": ["The bands are r²SCAN's, corrected by a fit to HSE06's own levels at 40 k-points. Near the edges the fit misses a point that is left out of it by about 4 meV, on average.", "The bands have a gap of 1.37 eV, against a gap of 0.99 eV in r²SCAN with spin–orbit coupling.", "The sums count the calculated bands' states within 1.2 eV of the band edges, with BoltzTraP2's limit on the Fermi function's argument (fd._FD_XMAX) set to 60. For the second set, our script finds the mean squared velocity at each energy in bins of 0.005 meV, on up to eight randomly shifted k-meshes.", "BoltzTraP2 interpolated the bands from 301 k-points that symmetry leaves distinct, and misses further points near the edges by about 1 meV. The crystal's lattice planes lie up to 13.1 Å apart, so each k-point near a band edge was put on a line of 12 across the zone, at right angles to those planes. As a check, the sums were repeated with lines of half as many, and with a Fourier series that is smoother from one line to the next, each time with other random shifts. That changes the given tables of Seebeck coefficients and conductivities by 5% or less, with a coefficient's size taken as at least 86 μV/K and at most 500.", "The undoped values hang on the gap, and the coefficient above all on the assumption that electrons and holes have the same relaxation time. At 600 and 900 K the two sets disagree even in its sign, so the bands alone don't settle it. At 600 and 900 K they hold only for a perfect crystal, since a real one's defects can outnumber so few carriers. At 300 K so few carriers cross the gap that they aren't given.", "The highest power factor is sought among the dopings of 10¹⁷ to 10²¹ per cm³ that give the coefficient the carriers' own sign, and leave the Fermi level within 0.5 eV of the gap. At 900 K it is still rising at one of those limits. At 300 and 600 K its coefficient is under 100 μV/K in size, so the carriers' own conduction of heat would leave a poor thermoelectric.", "The remaining notes are on the crystal's structure and ground state.", "At its size, the gap in r²SCAN+rVV10 is typically 20 to 40% too narrow, by our tests, and can be under half the real one."]}, "run_times": {"this_property": ["r²SCAN single point, 2 runs (6 atoms): 7 s (98 k-points) and 13 s (363 k-points) on 4 vCPUs (Intel Xeon).", "r²SCAN single point with band energies, 2 runs (6 atoms, 98 k-points): 4 s (bands at 70 k-points) and 11 s (bands at 18 k-points) on 4 vCPUs.", "r²SCAN+SOC single point with band energies, 3 runs (6 atoms, 98 k-points): from 32 s (bands at 10 k-points) to 81 s (bands at 32 k-points) on 4 vCPUs, summing to 2.5 min.", "r²SCAN+SOC single point with band energies, 3 runs (6 atoms, 98 k-points): from 41 s (bands at 106 k-points) to 1.9 min (bands at 98 k-points) on 16 vCPUs, summing to 3.7 min.", "Gaussian-process model of a hybrid's correction to the bands, 3 runs: 1 to 2 s each on 4 vCPUs (AMD EPYC), summing to 4 s.", "HSE06+SOC single point with band energies, 2 runs (6 atoms, 50 k-points, light settings): 5.3 min (bands at 18 k-points) and 5.5 min (bands at 12 k-points) on 16 vCPUs (AMD EPYC).", "BoltzTraP2, band interpolation and Boltzmann transport, 3 runs (6 atoms, 7 bands): from 13 s to 18 s (both of those: 301 irreducible k-points) on 4 vCPUs (AMD EPYC), summing to 46 s.", "Together these used 4.2 vCPU-hours."]}}